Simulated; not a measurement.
{"formula": "BiB2O4F", "space_group": "P3_2", "property": "point defect", "of": {"defect": "O vacancy", "site": ["O", "3a", 0.0375, 0.0946, 0.886]}, "method": {"name": "r²SCAN supercell at one k-point, searched from several starting structures in PBEsol, corrected for its size, and set against HSE06's band edges", "program": "VASP 6.6.1, with our DFT code for the band edges and the permittivity, and pydefect 0.10.1 for the correction", "known_error": "Seven anion vacancies' levels were 0.6 eV from measured ones on average; formation energies were 0.5 eV off for Schottky and Frenkel pairs, nearly all in halides, and a like calculation of neutral oxygen vacancies was 0.8 eV off."}, "notes": ["The band edges are HSE06's, by our DFT code, 6.0 eV apart. Aligned by the mean electrostatic potential, HSE06's valence-band top lies 0.77 eV below r²SCAN's, and its conduction-band bottom 0.26 eV above r²SCAN's, whose gap is 4.92 eV with the supercell's settings. These values leave out spin–orbit coupling, which narrows the ground state's gap by 0.91 eV. Unless it is said below, a deep level stays put while those edges move, so its depth changes by that edge's shift.", "Only the nearest neighbours are listed, so longer bonds may be left out.", "The remaining notes are on the crystal's structure and ground state.", "With spin–orbit coupling a gap in r²SCAN is usually too narrow, so it needn't be nearer the real one than the gap without."], "caution": "Some of these results are doubtful; see the notes after them.", "structure": {"cell": {"a": 6.722, "c": 6.47}, "sites": [["Bi", "3a", 0.0393, 0.4331, 0], ["B", "3a", 0.017, 0.3965, 0.4506], ["B", "3a", 0.0237, 0.9035, 0.0018], ["O", "3a", 0.0375, 0.0946, 0.886], ["O", "3a", 0.149, 0.5914, 0.3149], ["O", "3a", 0.1529, 0.3528, 0.6007], ["O", "3a", 0.3108, 0.1089, 0.6404], ["F", "3a", 0.5763, 0.1445, 0.9025]], "relaxed_in": "r²SCAN", "starting_structure": "a measured one from the Crystallography Open Database"}, "values": {"stable_charges": null, "transition_levels": null, "formation_energy_with_fermi_level_at_valence_band_top_eV": null, "formation_energy_with_fermi_level_in_mid_gap_eV": null}, "ground_state": {"method": "r²SCAN", "program": "our DFT code", "energy_above_hull_meV_per_atom": 0, "magnetic_order": "none"}, "notes_on_the_results": {"notes": ["Charges from +2 to −4 were calculated, in a supercell of 72 atoms whose images lie 9.3 Å apart. There, at one mean-value k-point, away from Γ, VASP relaxed 23 defect structures with PBEsol, and then, with r²SCAN, the best at each charge that the defect held. A relaxation stops, often at its first step in the second functional, once it is predicted to gain under 4 meV more in the first or 8 meV in the second, and that gain is counted. One that runs out of steps may have up to 50 meV left. The size correction (after Kumagai and Oba) uses a static permittivity of 12.3 to 14.9 by axis. Of three sites it is on the one that is lowest at a charge of +2, by 0.19 and 0.78 eV in PBEsol. Its other charges were started only there, and on another site its levels may differ. Of the four sites that O has, only three were calculated.", "The defect's levels aren't settled, since at a charge of −4 the whole cell rearranged. Started from the same rearrangement, the perfect supercell gains nothing that matters in PBEsol, so the rearrangement is the defect's own, and reaches too far for this cell.", "The study goes on without counting those runs of the defect, so none of the numbers below is settled. That leaves no calculated state at a charge of −4, though one there may be stable. It may lie far lower, so any formation energy below may be far too high, and any charge beyond those that were calculated is a guess. As the Fermi level rises through the gap, the defect's charge goes from +2 to 0, then −2, then −3. (+2/0) lies 4.14 eV above the valence-band top and 1.81 eV below the conduction-band bottom. It takes more than one electron at once (negative U), and there the charge +1 lies 0.43 eV higher. (0/−2) lies 4.55 eV above the valence-band top and 1.40 eV below the conduction-band bottom. It takes more than one electron at once (negative U), and there the charge −1 lies 0.32 eV higher. (−2/−3) lies 5.09 eV above the valence-band top and 0.86 eV below the conduction-band bottom.", "At a charge of +2, its 2 nearest B (at first 1.45 Å away) move about 0.4 Å outwards. At a charge of 0, one O atom nearby moves 1.0 Å, to lie between two empty sites, and then has 2 B at 1.49 Å. At a charge of −2, one O atom nearby moves 1.4 Å towards the site, and then has 1 B at 1.43 Å, while 3 other O atoms move 0.8 to 1.0 Å towards the site. At a charge of −3, with one unpaired electron and 74% of the atoms' spin on one Bi, one O atom nearby moves 1.5 Å towards the site, and then has 1 B at 1.42 Å, while 2 other O atoms move 1.0 to 1.1 Å towards the site.", "Formation energy, not settled: 0.85 eV with the Fermi level in mid-gap (−5.10 eV at the valence-band top and −0.48 eV at the conduction-band bottom), under the conditions of growth that favour the defect most, with a chemical potential, counted from the element at 0 K, of −2.76 eV for O, in equilibrium with elemental Bi, solid BiF₃ from the Materials Project and solid B₂O₃ from the Materials Project. Under the conditions that favour it least, it costs 1.66 eV more. Where the energy is below zero, the defect would form until it had moved the Fermi level.", "At a charge of 0 the defect can capture a hole from the valence-band top, which frees 3.72 eV. Its luminescence isn't settled, since its levels aren't, so these numbers are only for information. The atoms then move, by 8.9 amu^½ Å in mass-weighted distance, and give 2.47 eV to phonons, so the emission peaks at 1.25 eV. Of that relaxation, 0.40 eV is the correction for the cell's size, mostly for the ions' polarisation beyond it. The motion and its forces are only those within the cell. By the forces that set off that motion, the phonons' mean energy is 78 meV, and so the Huang–Rhys factor is 32. That makes the band 1.03 eV wide at half its height in the cold, and 1.08 eV at 300 K. The two states' parabolas cross 0.16 eV up, which is the classical barrier to capture without light. Any error in HSE06's gap passes into these energies. This capture is at the level (+1/0), 3.72 eV above the valence-band top and 2.23 eV below the conduction-band bottom. That isn't among the levels above, since the state at a charge of +1 misses being stable by 0.43 eV where it comes nearest. In that state, with one unpaired electron and 71% of the atoms' spin on one Bi, its 2 nearest B (at first 1.45 Å away) move about 0.4 Å outwards.", "At a charge of −4 at least one starting structure didn't settle, or rearranged the whole cell, and is left out. At a charge of −3 the defect has more electrons than its kind usually holds. The extra electrons may be trapped on the host's atoms beside it, and no run shows whether they would be lower if trapped far away.", "These further numbers aren't settled. A state at a charge of −4 isn't counted, since the whole cell rearranged. If it is counted, then by r²SCAN's own states, at +2, +1, 0, −1, −2, −3 and −4, (−3/−4) lies 0.53 eV below the conduction-band bottom.", "The remaining notes are on the crystal's structure and ground state.", "Without spin–orbit coupling, a wide gap in r²SCAN of an oxide of Bi is typically within about 10% of the measured edge of absorption."]}, "run_times": {"this_property": ["Our DFT code, r²SCAN single point (24 atoms, 4×4×4 k-mesh): 18 s on 4 vCPUs (AMD EPYC).", "Our DFT code, HSE06 single point with band energies (24 atoms, 3×3×3 k-mesh, bands at 4 k-points): 93 s on 16 vCPUs (AMD EPYC).", "Our DFT code, r²SCAN single point with band energies (24 atoms, 96 k-points, bands at 4 k-points): 23 s on 4 vCPUs (AMD EPYC).", "Our DFT code, r²SCAN DFPT Γ-point phonons, permittivity and Born charges with their ground state (24 atoms, 4×4×4 k-mesh, further k-points of its own for the field's response): 48 s on 16 vCPUs (AMD EPYC).", "pydefect, finite-size charge corrections, 30 runs: 2 to 4 s each on 4 vCPUs, summing to 68 s.", "Its runs, timed or not, include those on the perfect crystal, and any on an element, but not those behind its hull of competing phases."]}}